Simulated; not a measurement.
{"formula": "MgBi", "space_group": "C2/m", "property": "orbital make-up of the electronic states", "method": {"name": "r²SCAN+rVV10, with Löwdin's projections of the states", "program": "our DFT code", "known_error": "In our tests on 61 crystals, our DFT code and VASP agreed within 0.05 eV on a centre and 1 point on a share nine times in ten, but another choice of orbitals often changes a share by 10 to 60% of itself, and typically moves a centre by 0.1 eV, or by 0.3 for an early metal's d and 0.7 for a metal's p."}, "notes": ["Our DFT code projects the states on free atoms' orbitals, made orthogonal by Löwdin's method, and our own script averages over energy, so counts and shares are approximate.", "A shell's centre is the mean energy of the middle 80% of its filled states, over all its element's atoms, and its marks are the means around their 10% and 90% points. Its count includes its share of the bonds, so a formally empty shell has one too.", "Energies are from the Fermi level, and states are counted down to −17 eV. A shell may have gaps between its marks, so its centre is a mean and needn't be a level. Weight in a distant band can pull a mark far out, and the centre too.", "Densities of states are of both spins, and are converged to about 5%, except beside narrow peaks and in dips. Those at the Fermi level are averaged over about 0.1 eV, so beside a steep edge they take in its tail.", "The rest of the states lies in shells that aren't named, such as most elements' outer s, or in no orbital, as between the atoms. Most metals' empty p shells aren't projected on, so their neighbours' counts and shares take in part of that weight.", "These states are calculated without spin–orbit coupling, which would split Bi 6p."], "structure": {"cell": {"a": 6.241, "b": 4.199, "c": 4.513, "beta": 114.49}, "sites": [["Mg", "2a", 0, 0, 0], ["Bi", "2d", 0, 0.5, 0.5]], "relaxed_in": "r²SCAN+rVV10", "starting_structure": "a calculated one from the Alexandria database"}, "values": {"filled_shells": {"Bi 6s": {"electrons_per_atom": 1.9, "centre_eV": -11.08, "lower_mark_eV": -12.0, "upper_mark_eV": -7.9}, "Bi 6p": {"electrons_per_atom": 4.2, "centre_eV": -2.65, "lower_mark_eV": -4.7, "upper_mark_eV": -0.8}}, "states_at_the_fermi_level_per_eV_per_atom": 0.29, "mean_states_per_eV_per_atom_in_ranges_from_the_fermi_level": {"−1.5 to 0 eV": 0.43, "−0.3 to 0 eV": 0.3, "0 to 0.3 eV": 0.31, "0 to 1.5 eV": 0.39}, "shares_at_the_fermi_level_percent": {"Bi 6p": 81, "Bi 6s": 3, "the rest": 16}, "states_at_the_fermi_level_per_eV_per_atom_of_its_element": {"Bi 6s": 0.016, "Bi 6p": 0.47}}, "ground_state": {"method": "r²SCAN+rVV10", "program": "our DFT code", "energy_above_hull_meV_per_atom": 108, "magnetic_order": "none"}, "notes_on_the_results": {"notes": ["Within 1.5 eV of the Fermi level the density of states, per eV and atom and averaged over about 0.1 eV, is highest (0.60) at −1.10 eV. Within 1.5 eV of the Fermi level it is lowest (0.29) at the Fermi level.", "The remaining notes are on the crystal's structure and ground state.", "Another structure of this formula, one from Alexandria in space group P2_12_12_1, lies 36 meV per atom below the crystal."]}, "run_times": {"this_property": ["Our DFT code, r²SCAN+rVV10 single point with density of states (2 atoms, 1,089 k-points, 5,776-point k-mesh for the density of states): 11 s on 16 vCPUs (Intel Xeon)."]}}